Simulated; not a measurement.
{"formula": "YHgIn2", "space_group": "P4/mmm", "property": "plasma frequency and Fermi velocity", "method": {"name": "r²SCAN", "program": "The DFT code and BoltzTraP2 26.3.1", "known_error": "In our tests on 28 metals, its plasma frequencies missed the measured ones by 13% in the median and were mostly too high, most of all in the magnets Fe and FeSn, at 1.7 and 2.6 times the measured."}, "notes": ["BoltzTraP2 interpolated the bands from 200 irreducible k-points. The sums over the Fermi surface are at 300 K, without spin–orbit coupling. The plasma frequency is Drude's, unscreened. All electrons are taken to have one mean free path λ, which isn't calculated. Correlations that make electrons heavier are left out."], "values": {"plasma_frequency_eV": 5.67, "rms_fermi_velocity_1e5_m_per_s": 9.52, "resistivity_times_mean_free_path_1e-16_ohm_m2": 15.2, "lowest_plasma_frequency_eV": 5.64, "highest_plasma_frequency_eV": 5.74, "resistivity_times_mean_free_path_along_best_axis_1e-16_ohm_m2": 14.4, "resistivity_times_mean_free_path_along_worst_axis_1e-16_ohm_m2": 15.7}, "structure": {"cell": {"a": 4.589, "c": 4.556}, "sites": [["Y", "1a", 0, 0, 0], ["Hg", "1c", 0.5, 0.5, 0], ["In", "2e", 0, 0.5, 0.5]], "relaxed_in": "r²SCAN", "starting_structure": "a calculated one from the Alexandria database"}, "ground_state": {"method": "r²SCAN", "program": "dft", "energy_above_hull_meV_per_atom": 0, "magnetic_order": "none"}, "notes_on_the_results": {"notes": ["The plasma frequency is 5.64 eV in the ab plane and 5.74 along c, with a root mean square of 5.67. On their own k-mesh, these sums have 0.33 states per eV and atom at the Fermi level.", "The resistivity times λ is 15.7 × 10⁻¹⁶ Ω m² in the ab plane and 14.4 along c, with a harmonic mean of 15.2."]}, "run_times": {"this_property": ["r²SCAN single point with band energies, 3 runs (4 atoms, 432 k-points): from 6 s (bands at 80 k-points) to 10 s (bands at 320 k-points) on 4 vCPUs (AMD EPYC), summing to 25 s.", "BoltzTraP2, band interpolation and Boltzmann transport, 2 runs (4 atoms, 3 bands): 9 s (80 irreducible k-points) and 12 s (200 irreducible k-points) on 4 vCPUs (AMD EPYC).", "Together these used 3.1 vCPU-minutes."]}}